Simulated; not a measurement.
{"formula": "AlSn4S6", "space_group": "Cc", "property": "Mössbauer parameters", "of": {"nucleus": "119Sn"}, "method": {"name": "r²SCAN+rVV10", "program": "dft", "known_error": "In our tests its isomer shifts missed 27 measured ones by 0.12 mm/s on average, and its splittings were typically a quarter off, and too large for tin(II)."}, "notes": ["The parameters are for atoms at rest. Velocities are for the γ ray of 23.87 keV. The splitting has the sign of eQVzz, for the excited level's tabulated quadrupole moment Q of −132 mb (Stone, IAEA, INDC(NDS)-0833, 2021). A site's number counts its element's sites in the structure's order.", "The hyperfine field rests on the calculated magnetic order, leaves out its orbital and dipolar parts, and isn't given as a value. At Sb in Pd₂MnSb it was 15% too large (Phys. Rev. C 13, OSTI 7362589).", "The isomer shift is against CaSnO₃ or SnO₂, from the density at the nucleus by a straight line that is fitted to the measured shifts of 27 sites. How well it ranks similar crystals hasn't been tested.", "Spin–orbit coupling is left out, which can move the gradients at and beside Sn. In our tests it moved some heavy elements' by next to nothing, and Bi's in Bi₂Se₃ by over half.", "The gradients are those of the magnetic state, whose order, uneven filling of the orbitals or slight distortion can give a site a gradient or an asymmetry that the structure's symmetry forbids."], "caution": "The crystal's structure or ground state is in some doubt; see the notes after the results.", "values": {"sites": {"Sn1": {"isomer_shift_mm_per_s": 2.59, "quadrupole_splitting_mm_per_s": -0.77, "Vzz_1e21_V_per_m2": 8.9, "asymmetry": 0.5, "Vzz_axis": "towards a neighbouring S", "contact_hyperfine_field_T": null}, "Sn2": {"isomer_shift_mm_per_s": 3.32, "quadrupole_splitting_mm_per_s": 1.14, "Vzz_1e21_V_per_m2": -12.8, "asymmetry": 0.68, "Vzz_axis": "at 40° to its shortest bond (to S)", "contact_hyperfine_field_T": null}, "Sn3": {"isomer_shift_mm_per_s": 3.31, "quadrupole_splitting_mm_per_s": 0.97, "Vzz_1e21_V_per_m2": -10.6, "asymmetry": 0.8, "Vzz_axis": "at 54° to its shortest bond (to S)", "contact_hyperfine_field_T": null}, "Sn4": {"isomer_shift_mm_per_s": 3.53, "quadrupole_splitting_mm_per_s": 0.92, "Vzz_1e21_V_per_m2": -10.5, "asymmetry": 0.58, "Vzz_axis": "at 35° to its shortest bond (to S)", "contact_hyperfine_field_T": null}}, "mean_isomer_shift_mm_per_s": 3.19}, "structure": {"cell": {"a": 14.893, "b": 6.868, "c": 12.784, "beta": 118.06}, "sites": [["Al", "4a", 0, 0.2193, 0], ["Sn", "4a", 0.0787, 0.31, 0.5854], ["Sn", "4a", 0.2552, 0.3753, 0.9767], ["Sn", "4a", 0.2822, 0.1278, 0.2496], ["Sn", "4a", 0.4506, 0.3611, 0.7417], ["S", "4a", -0.0036, 0.4821, 0.8932], ["S", "4a", 0.0836, 0.0153, 0.4567], ["S", "4a", 0.0902, 0.2815, 0.1953], ["S", "4a", 0.2451, 0.2241, 0.7879], ["S", "4a", 0.3332, 0.29, 0.4527], ["S", "4a", 0.4426, 0.2854, 0.135]], "relaxed_in": "r²SCAN+rVV10", "starting_structure": "a calculated one from the Alexandria database"}, "ground_state": {"method": "r²SCAN+rVV10", "program": "dft", "energy_above_hull_meV_per_atom": 138, "magnetic_order": "ferromagnetic", "kind_of_order_is_decided_in_this_method": false}, "notes_on_the_results": {"notes": ["At Sn1 the calculation gives a contact hyperfine field of +383.2 T, counted as positive along the crystal's net spin moment.", "At Sn2 the calculation gives a contact hyperfine field of +16.1 T, counted as positive along the crystal's net spin moment.", "At Sn3 the calculation gives a contact hyperfine field of +15.6 T, counted as positive along the crystal's net spin moment.", "At Sn4 the calculation gives a contact hyperfine field of +8.1 T, counted as positive along the crystal's net spin moment.", "By Löwdin's projections, Sn2's valence shell holds 1.78 s and 1.74 p electrons, of which the p orbital along the axis of Vzz holds 0.71 electrons, and the two across it 0.52 each on average; Sn3's valence shell holds 1.77 s and 1.74 p electrons, of which the p orbital along the axis of Vzz holds 0.68 electrons, and the two across it 0.53 each on average; Sn4's valence shell holds 1.83 s and 1.67 p electrons, of which the p orbital along the axis of Vzz holds 0.65 electrons, and the two across it 0.51 each on average. These counts move charge from anions to cations, so they compare only between sites with like neighbours, and to about 0.03 electron. In our tests an imbalance of under 0.2 electron followed the gradient poorly. In a few test crystals an s electron was worth about +3.6 mm/s of shift, and a p electron −0.4.", "The remaining notes are on the crystal's structure and ground state.", "The crystal's relaxation moved far from the starting structure.", "The magnetic order is undecided, since a rougher run with opposed spins, which are slight within the atomic spheres, ended near or below parallel spins and wasn't followed up. DFT often gives a metal weak moments that the real one lacks, so this one's may not be real.", "The ground state's bands, in r²SCAN+rVV10, touch or overlap only slightly, and that functional can close a real gap."]}, "run_times": {"this_property": ["r²SCAN+rVV10 single point with electric field gradients, 2 runs (22 atoms, spin-polarised): 2.7 min (192 k-points) and 3.5 min (375 k-points) on 16 vCPUs (AMD EPYC).", "r²SCAN+rVV10 single point (22 atoms, 192 k-points, spin-polarised): 3.8 min on 16 vCPUs (AMD EPYC).", "Together these used 2.7 vCPU-hours."]}}